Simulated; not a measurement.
{"material": "VPt on InGaAs₂(001)", "family": "metallic compounds on III–V and II–VI semiconductors", "design": {"semiconductor": "InGaAs2", "face": "(001)", "contact": "VPt"}, "name": "VPt on InGaAs₂(001)", "semiconductor": "InGaAs2", "semiconductor_face": "(001)", "contact": "VPt", "contact_structure": "relaxed from COD 1538690", "contact_space_group": "P4/mmm", "spin": "none, so any magnetic order is left out", "terminating_element": null, "segregated_element": null, "method": "Periodic cells of alternating semiconductor and contact, each with two interfaces and its own orientation of the contact, which takes the strain. The learned potential PET-MAD chose each cell's endings and arrangement. Our DFT code then relaxed all but the semiconductor's middle in r²SCAN (PAW, 480 eV). A barrier joins r²SCAN's Fermi level to the bulk's HSE06 band edges through the electrostatic potential in that middle, with spin–orbit coupling in the valence edge. It and the interface energy are means of the cell's two interfaces. The interface energy is against the bulk semiconductor and the strained contact, whose strain energy is the learned potential's, at the chemical potentials given, which are in the middle of any range that is left free, and against the pure element for any added atoms. That with no reservoir has each cell at the potentials that favour it least, of those that the two crystals allow with the difference between the two mixed elements held as given. A relaxation has settled once its forces are under 0.12 eV/Å and the next step promises under 0.03 eV, or once they are under 0.35 eV/Å and two steps have gained under 0.03 eV.", "check_against_measurements": {"summary": "This method failed its comparison with measurements on such contacts. Against 47 published barriers of cleanly laid contacts on III–V crystals, nearly all pure metals and two on an antimony-covered face, it was 0.30 eV off (root mean square), and 0.19 eV too low on average. The difference between two contacts on one crystal was 0.22 eV off, which is worse than the 0.17 eV of predicting none, though the difference between two semiconductors under one metal did beat that. These compounds, the ordered alloys and interface energies are unchecked. So these values are this method's, and aren't known to be a real contact's.", "properties": {}}, "notes": ["arsenic's chemical potential is against its layers as r²SCAN relaxed them, which lie much further apart than in grey arsenic", "every interface is clean and at 0 K; the search lets the outer 3 to 4 Å of each crystal mix, which for a reactive metal can take up most or all of the contact, as that may be only 11 Å thick", "the search is short and can miss the lowest arrangement, and the barriers have no image lowering or band bending", "the k-mesh is shifted to leave out the zone's centre, so states at a band's very edge aren't sampled; a negative barrier means that the Fermi level lies in the band, and its size is rough", "VASP supplied the band edges' small steps from the k-mesh to the true extrema, and the spin–orbit shift", "the two mixed elements' chemical potentials differ as the energies of formation of InAs and GaAs do, or as nearly as the contact allows", "InGaAs₂ is an ordered crystal, which stands for the alloy with equal parts"], "caution": "Some of these results are doubtful; see the notes after them.", "electron_barrier_eV": 0.08, "hole_barrier_eV": 0.44, "hse06_band_gap_eV": 0.52, "interface_energy_J_per_m2": 0.71, "interface_energy_with_no_reservoir_J_per_m2": 1.45, "values_are": "means over the cells", "cells_without_a_result": 0, "barrier_standard_error_eV": 0.1, "barrier_standard_error_is": "from the 0.14 eV by which such a contact's cells usually scatter", "chemical_potentials_against_the_elements_eV": {"In": -0.36, "Ga": -0.49, "As": -0.36, "V": -0.62, "Pt": -0.62}, "cells": [{"contact_face": "(001)", "contact_strains_percent": [3.1, 3.1], "area_angstrom2": 69.0, "formula": "As32Ga16In23Pt36V27", "electron_barrier_eV": 0.03, "hole_barrier_eV": 0.49, "interface_energy_J_per_m2": 0.54, "rough_electron_barriers_at_the_semiconductors_upper_and_lower_faces_from_the_field_in_its_middle_eV": [0.1, -0.04], "k_mesh": [4, 4, 1], "largest_force_eV_per_angstrom": 0.114, "relaxation_settled": true, "thickest_mixed_layer_angstrom": 0.0, "contact_atoms": 63, "contact_atoms_over_3.6_angstrom_from_the_semiconductors": 45, "structure_from_the_learned_potential": {"lattice_angstrom": [[8.308, 0.0, 0.0], [0.0, 8.308, 0.0], [-2.093, -4.009, 39.631]], "species": ["V", "V", "V", "V", "V", "V", "V", "V", "V", "Pt", "Pt", "Pt", "Pt", "Pt", "Pt", "Pt", "Pt", "Pt", "In", "In", "In", "In", "In", "In", "As", "As", "As", "As", "Ga", "Ga", "Ga", "Ga", "As", "As", "As", "As", "In", "In", "In", "In", "As", "As", "As", "As", "Ga", "Ga", "Ga", "Ga", "As", "As", "As", "As", "In", "In", "In", "In", "As", "As", "As", "As", "Ga", "Ga", "Ga", "Ga", "As", "As", "As", "As", "In", "In", "In", "In", "As", "As", "As", "As", "Ga", "Ga", "Ga", "Ga", "As", "As", "As", "As", "In", "In", "In", "In", "In", "Pt", "Pt", "Pt", "Pt", "Pt", "Pt", "Pt", "Pt", "Pt", "V", "V", "V", "V", "V", "V", "V", "V", "V", "Pt", "Pt", "Pt", "Pt", "Pt", "Pt", "Pt", "Pt", "Pt", "V", "V", "V", "V", "V", "V", "V", "V", "V", "Pt", "Pt", "Pt", "Pt", "Pt", "Pt", "Pt", "Pt", "Pt"], "cartesian_positions_angstrom": [[0.821, 8.317, -14.524], [3.379, 8.317, -14.524], [6.219, 8.307, -14.496], [6.223, 5.469, -14.506], [6.222, 2.911, -14.51], [0.79, 5.49, -14.477], [3.409, 5.493, -14.478], [3.405, 2.878, -14.482], [0.793, 2.882, -14.481], [7.614, 1.421, -12.834], [7.615, 6.931, -12.804], [4.871, 1.422, -12.806], [4.869, 6.931, -12.78], [2.089, 1.426, -12.677], [2.089, 6.933, -12.659], [7.624, 4.176, -12.669], [4.866, 4.177, -12.643], [2.09, 4.179, -12.521], [0.421, 0.032, -10.772], [3.748, 0.03, -10.755], [6.238, 2.592, -10.593], [6.241, 5.752, -10.579], [2.081, 2.725, -10.214], [2.085, 5.634, -10.207], [4.24, 2.1, -8.731], [8.229, 2.102, -8.738], [8.232, 6.219, -8.73], [4.243, 6.219, -8.725], [-0.016, 0.007, -7.311], [8.291, 4.164, -7.27], [4.18, 0.006, -7.304], [4.169, 4.163, -7.266], [6.238, 8.309, -5.923], [6.232, 4.152, -5.909], [2.08, 0.001, -5.961], [2.076, 4.153, -5.936], [6.231, 6.231, -4.323], [6.231, 2.077, -4.323], [2.077, 6.231, -4.323], [2.077, 2.077, -4.323], [0.0, 6.231, -2.726], [8.308, 2.077, -2.726], [4.154, 6.231, -2.726], [4.154, 2.077, -2.726], [0.0, 0.0, -1.363], [8.308, 4.154, -1.363], [4.154, 0.0, -1.363], [4.154, 4.154, -1.363], [6.231, 8.308, 0.0], [6.231, 4.154, 0.0], [2.077, 0.0, 0.0], [2.077, 4.154, 0.0], [6.231, 6.231, 1.597], [6.231, 2.077, 1.597], [2.077, 6.231, 1.597], [2.077, 2.077, 1.597], [0.0, 6.231, 3.195], [8.308, 2.077, 3.195], [4.154, 6.231, 3.195], [4.154, 2.077, 3.195], [0.0, 0.0, 4.557], [8.308, 4.154, 4.557], [4.154, 0.0, 4.557], [4.154, 4.154, 4.557], [6.228, 8.296, 5.927], [6.225, 4.156, 5.928], [2.081, -0.012, 5.927], [2.084, 4.156, 5.928], [2.088, 2.072, 7.51], [6.214, 2.072, 7.51], [2.088, 6.225, 7.534], [6.214, 6.226, 7.534], [8.306, 2.08, 9.088], [8.306, 6.234, 9.12], [4.151, 2.048, 9.134], [4.151, 6.223, 9.168], [8.306, 4.143, 10.454], [-0.0, 0.02, 10.448], [4.153, 4.119, 10.492], [4.151, 8.304, 10.544], [6.276, 0.013, 11.869], [2.028, 0.012, 11.873], [2.066, 4.089, 11.922], [6.24, 4.089, 11.924], [1.553, 6.301, 13.467], [6.747, 6.306, 13.467], [6.706, 1.939, 13.639], [1.593, 1.939, 13.641], [4.151, 4.284, 13.926], [8.306, 5.744, 15.642], [-0.001, 0.183, 15.68], [8.305, 2.94, 15.72], [5.551, 0.174, 15.776], [2.754, 0.175, 15.781], [5.54, 5.745, 15.829], [2.763, 5.745, 15.832], [5.535, 2.937, 15.918], [2.768, 2.937, 15.922], [1.275, 4.406, 17.542], [7.025, 4.404, 17.542], [6.993, 7.11, 17.556], [1.307, 7.11, 17.556], [1.296, 1.478, 17.552], [7.005, 1.477, 17.552], [4.156, 1.434, 17.538], [4.154, 7.118, 17.572], [4.154, 4.432, 17.61], [2.763, 5.716, 19.464], [2.766, 2.945, 19.401], [2.766, 0.173, 19.455], [8.306, 5.714, 19.513], [8.306, 2.947, 19.459], [8.306, 0.172, 19.504], [5.543, 5.716, 19.464], [5.538, 2.945, 19.403], [5.54, 0.173, 19.457], [1.44, 4.3, 21.344], [1.436, 1.592, 21.327], [1.437, 7.087, 21.352], [6.856, 4.301, 21.35], [6.86, 1.593, 21.333], [6.86, 7.087, 21.358], [4.156, 4.305, 21.354], [4.156, 1.596, 21.33], [4.156, 7.077, 21.355], [2.766, 5.712, 23.266], [2.765, 2.939, 23.26], [2.76, 0.176, 23.223], [8.306, 5.716, 23.204], [8.306, 2.935, 23.203], [8.306, 0.176, 23.174], [5.536, 5.712, 23.28], [5.537, 2.94, 23.273], [5.541, 0.176, 23.235]]}, "structure_relaxed_in_r2scan": {"lattice_angstrom": [[8.308, 0.0, 0.0], [0.0, 8.308, 0.0], [-2.087, -3.964, 39.728]], "species": ["V", "V", "V", "V", "V", "V", "V", "V", "V", "Pt", "Pt", "Pt", "Pt", "Pt", "Pt", "Pt", "Pt", "Pt", "In", "In", "In", "In", "In", "In", "As", "As", "As", "As", "Ga", "Ga", "Ga", "Ga", "As", "As", "As", "As", "In", "In", "In", "In", "As", "As", "As", "As", "Ga", "Ga", "Ga", "Ga", "As", "As", "As", "As", "In", "In", "In", "In", "As", "As", "As", "As", "Ga", "Ga", "Ga", "Ga", "As", "As", "As", "As", "In", "In", "In", "In", "As", "As", "As", "As", "Ga", "Ga", "Ga", "Ga", "As", "As", "As", "As", "In", "In", "In", "In", "In", "Pt", "Pt", "Pt", "Pt", "Pt", "Pt", "Pt", "Pt", "Pt", "V", "V", "V", "V", "V", "V", "V", "V", "V", "Pt", "Pt", "Pt", "Pt", "Pt", "Pt", "Pt", "Pt", "Pt", "V", "V", "V", "V", "V", "V", "V", "V", "V", "Pt", "Pt", "Pt", "Pt", "Pt", "Pt", "Pt", "Pt", "Pt"], "cartesian_positions_angstrom": [[0.735, 8.324, -14.562], [3.431, 8.324, -14.561], [6.229, 8.316, -14.586], [6.231, 5.519, -14.556], [6.23, 2.856, -14.554], [0.706, 5.533, -14.504], [3.459, 5.534, -14.503], [3.457, 2.836, -14.503], [0.708, 2.838, -14.504], [7.601, 1.423, -12.874], [7.601, 6.935, -12.86], [4.869, 1.423, -12.869], [4.868, 6.936, -12.855], [2.08, 1.428, -12.767], [2.08, 6.931, -12.757], [7.606, 4.18, -12.763], [4.864, 4.18, -12.76], [2.081, 4.181, -12.686], [0.429, 0.03, -10.848], [3.729, 0.029, -10.844], [6.233, 2.563, -10.65], [6.233, 5.789, -10.641], [2.079, 2.684, -10.292], [2.079, 5.672, -10.286], [4.25, 2.146, -8.734], [8.215, 2.146, -8.735], [8.216, 6.167, -8.73], [4.249, 6.167, -8.728], [-0.02, 0.001, -7.347], [8.291, 4.159, -7.24], [4.174, 0.001, -7.346], [4.172, 4.159, -7.239], [6.231, 8.309, -5.943], [6.231, 4.153, -5.885], [2.077, 0.001, -5.975], [2.077, 4.154, -5.913], [6.231, 6.231, -4.323], [6.231, 2.077, -4.323], [2.077, 6.231, -4.323], [2.077, 2.077, -4.323], [0.0, 6.231, -2.726], [8.308, 2.077, -2.726], [4.154, 6.231, -2.726], [4.154, 2.077, -2.726], [0.0, 0.0, -1.363], [8.308, 4.154, -1.363], [4.154, 0.0, -1.363], [4.154, 4.154, -1.363], [6.231, 8.308, 0.0], [6.231, 4.154, 0.0], [2.077, 0.0, 0.0], [2.077, 4.154, 0.0], [6.231, 6.231, 1.597], [6.231, 2.077, 1.597], [2.077, 6.231, 1.597], [2.077, 2.077, 1.597], [0.0, 6.231, 3.195], [8.308, 2.077, 3.195], [4.154, 6.231, 3.195], [4.154, 2.077, 3.195], [0.0, 0.0, 4.557], [8.308, 4.154, 4.557], [4.154, 0.0, 4.557], [4.154, 4.154, 4.557], [6.225, 8.299, 5.917], [6.225, 4.157, 5.935], [2.083, -0.01, 5.916], [2.084, 4.157, 5.935], [2.097, 2.062, 7.519], [6.212, 2.062, 7.52], [2.094, 6.238, 7.544], [6.214, 6.238, 7.545], [8.31, 2.051, 9.079], [8.309, 6.266, 9.119], [4.154, 2.032, 9.152], [4.154, 6.243, 9.185], [8.308, 4.142, 10.391], [-0.0, 0.027, 10.518], [4.154, 4.12, 10.495], [4.153, 8.307, 10.606], [6.267, 0.019, 11.943], [2.039, 0.02, 11.945], [2.024, 4.092, 11.868], [6.286, 4.092, 11.862], [1.589, 6.243, 13.513], [6.708, 6.238, 13.507], [6.679, 2.025, 13.652], [1.619, 2.02, 13.658], [4.144, 4.344, 13.994], [8.3, 5.773, 15.758], [-0.008, 0.225, 15.815], [8.301, 2.971, 15.793], [5.534, 0.218, 15.858], [2.76, 0.218, 15.865], [5.54, 5.784, 15.909], [2.754, 5.784, 15.918], [5.534, 2.963, 15.934], [2.76, 2.964, 15.942], [1.294, 4.385, 17.558], [6.989, 4.385, 17.56], [6.968, 7.152, 17.579], [1.318, 7.154, 17.577], [1.321, 1.569, 17.59], [6.966, 1.57, 17.592], [4.155, 1.555, 17.602], [4.156, 7.148, 17.612], [4.156, 4.395, 17.65], [2.76, 5.754, 19.525], [2.761, 2.983, 19.512], [2.753, 0.215, 19.493], [8.302, 5.759, 19.513], [8.301, 2.982, 19.51], [8.301, 0.214, 19.52], [5.535, 5.755, 19.53], [5.534, 2.983, 19.519], [5.542, 0.215, 19.497], [1.377, 4.37, 21.392], [1.384, 1.595, 21.39], [1.386, 7.141, 21.395], [6.922, 4.371, 21.395], [6.914, 1.594, 21.393], [6.911, 7.141, 21.398], [4.143, 4.376, 21.396], [4.143, 1.594, 21.383], [4.144, 7.139, 21.39], [2.764, 5.754, 23.272], [2.764, 2.985, 23.26], [2.753, 0.216, 23.271], [8.302, 5.759, 23.273], [8.302, 2.98, 23.274], [8.302, 0.216, 23.269], [5.53, 5.753, 23.273], [5.531, 2.985, 23.26], [5.542, 0.216, 23.271]]}}, {"contact_face": "(001)", "contact_strains_percent": [-2.1, -2.1], "area_angstrom2": 69.0, "formula": "As36Ga17In20Pt37V30", "electron_barrier_eV": 0.13, "hole_barrier_eV": 0.39, "interface_energy_J_per_m2": 0.87, "rough_electron_barriers_at_the_semiconductors_upper_and_lower_faces_from_the_field_in_its_middle_eV": [0.06, 0.21], "k_mesh": [4, 4, 1], "largest_force_eV_per_angstrom": 0.117, "relaxation_settled": true, "thickest_mixed_layer_angstrom": 0.2, "contact_atoms": 67, "contact_atoms_over_3.6_angstrom_from_the_semiconductors": 42, "structure_from_the_learned_potential": {"lattice_angstrom": [[8.308, 0.0, 0.0], [0.0, 8.308, 0.0], [-1.009, -3.96, 40.347]], "species": ["V", "V", "V", "V", "V", "V", "V", "V", "V", "V", "Pt", "Pt", "Pt", "Pt", "As", "Pt", "As", "Pt", "As", "Pt", "As", "In", "In", "In", "In", "As", "As", "As", "As", "Ga", "Ga", "Ga", "Ga", "As", "As", "As", "As", "In", "In", "In", "In", "As", "As", "As", "As", "Ga", "Ga", "Ga", "Ga", "As", "As", "As", "As", "In", "In", "In", "In", "As", "As", "As", "As", "Ga", "Ga", "Ga", "Ga", "As", "As", "As", "As", "In", "In", "In", "In", "As", "As", "As", "As", "Ga", "Ga", "Ga", "Ga", "As", "As", "As", "As", "In", "In", "In", "In", "Ga", "Pt", "Pt", "Pt", "Pt", "Pt", "Pt", "Pt", "Pt", "Pt", "Pt", "V", "V", "V", "V", "V", "V", "V", "V", "V", "V", "Pt", "Pt", "Pt", "Pt", "Pt", "Pt", "Pt", "Pt", "Pt", "Pt", "V", "V", "V", "V", "V", "V", "V", "V", "V", "V", "Pt", "Pt", "Pt", "Pt", "Pt", "Pt", "Pt", "Pt", "Pt", "Pt"], "cartesian_positions_angstrom": [[5.187, 2.46, -14.742], [4.353, 4.918, -14.732], [2.644, 1.614, -14.714], [1.823, 4.129, -14.706], [6.792, 5.801, -14.697], [3.504, 7.5, -14.7], [0.184, 0.753, -14.69], [5.965, 8.18, -14.68], [1.026, 6.681, -14.68], [7.621, 3.293, -14.668], [3.502, 3.229, -12.819], [2.773, 5.803, -12.808], [0.176, 5.071, -12.805], [0.935, 2.489, -12.795], [4.324, 0.886, -12.788], [6.743, 1.517, -12.775], [5.142, 6.439, -12.724], [6.014, 4.126, -12.586], [7.892, 7.582, -12.61], [1.946, 0.033, -12.46], [1.845, 4.169, -11.096], [6.236, 2.469, -10.321], [6.312, 5.644, -10.257], [2.196, 6.776, -10.186], [1.975, 1.564, -10.151], [4.162, 2.045, -8.72], [0.036, 6.283, -8.683], [4.255, 6.243, -8.656], [8.222, 2.079, -8.612], [-0.073, 0.008, -7.255], [8.35, 4.187, -7.295], [4.215, 0.012, -7.289], [4.122, 4.135, -7.327], [6.218, 8.308, -5.871], [6.231, 4.156, -5.95], [2.079, -0.002, -5.952], [2.09, 4.154, -5.919], [6.231, 6.231, -4.323], [6.231, 2.077, -4.323], [2.077, 6.231, -4.323], [2.077, 2.077, -4.323], [0.0, 6.231, -2.726], [8.308, 2.077, -2.726], [4.154, 6.231, -2.726], [4.154, 2.077, -2.726], [0.0, 0.0, -1.363], [8.308, 4.154, -1.363], [4.154, 0.0, -1.363], [4.154, 4.154, -1.363], [6.231, 8.308, 0.0], [6.231, 4.154, 0.0], [2.077, 0.0, 0.0], [2.077, 4.154, 0.0], [6.231, 6.231, 1.597], [6.231, 2.077, 1.597], [2.077, 6.231, 1.597], [2.077, 2.077, 1.597], [0.0, 6.231, 3.195], [8.308, 2.077, 3.195], [4.154, 6.231, 3.195], [4.154, 2.077, 3.195], [0.0, 0.0, 4.557], [8.308, 4.154, 4.557], [4.154, 0.0, 4.557], [4.154, 4.154, 4.557], [6.231, 8.306, 5.923], [6.227, 4.149, 5.932], [2.079, -0.006, 5.93], [2.079, 4.149, 5.93], [6.237, 6.234, 7.516], [2.093, 2.071, 7.522], [6.207, 2.068, 7.522], [2.051, 6.226, 7.526], [8.306, 2.045, 9.092], [4.146, 6.268, 9.111], [8.295, 6.199, 9.144], [4.15, 2.108, 9.162], [8.276, 0.001, 10.47], [8.287, 4.083, 10.48], [4.211, 4.228, 10.493], [4.214, 0.011, 10.498], [2.107, 4.1, 11.8], [2.02, 8.179, 11.902], [6.236, 8.295, 11.907], [6.264, 4.084, 11.912], [2.849, 2.177, 13.416], [6.616, 6.181, 13.459], [5.954, 2.011, 13.625], [1.919, 5.939, 13.652], [0.749, 0.319, 14.04], [8.279, 6.784, 15.573], [4.166, 2.652, 15.773], [7.442, 1.03, 15.798], [1.656, 1.843, 15.854], [2.503, 7.641, 15.862], [0.834, 4.31, 15.882], [4.982, 0.143, 15.888], [3.333, 5.15, 15.902], [6.651, 3.522, 15.911], [5.791, 5.976, 15.96], [1.631, 5.988, 17.709], [6.678, 7.653, 17.715], [0.811, 0.141, 17.722], [3.312, 1.018, 17.73], [5.809, 1.823, 17.736], [2.499, 3.481, 17.742], [7.503, 5.184, 17.742], [8.303, 2.644, 17.746], [4.979, 4.278, 17.765], [4.142, 6.815, 17.772], [3.319, 5.148, 19.71], [0.83, 4.318, 19.706], [6.648, 3.486, 19.714], [4.153, 2.652, 19.719], [2.489, 7.642, 19.704], [8.309, 6.811, 19.719], [5.817, 5.981, 19.708], [1.659, 1.822, 19.712], [7.477, 0.992, 19.709], [4.986, 0.163, 19.709], [1.656, 5.982, 21.688], [7.475, 5.147, 21.688], [4.985, 4.322, 21.683], [2.484, 3.481, 21.683], [0.822, 0.161, 21.697], [6.644, 7.637, 21.694], [4.15, 6.807, 21.686], [8.303, 2.649, 21.691], [5.818, 1.821, 21.686], [3.314, 0.98, 21.686], [3.328, 5.145, 23.656], [0.832, 4.316, 23.654], [6.641, 3.483, 23.662], [4.148, 2.651, 23.634], [2.488, 7.641, 23.673], [8.303, 6.807, 23.695], [5.819, 5.97, 23.685], [1.655, 1.829, 23.69], [7.474, 0.996, 23.696], [4.988, 0.158, 23.669]]}, "structure_relaxed_in_r2scan": {"lattice_angstrom": [[8.308, 0.0, 0.0], [0.0, 8.308, 0.0], [-1.013, -3.954, 40.314]], "species": ["V", "V", "V", "V", "V", "V", "V", "V", "V", "V", "Pt", "Pt", "Pt", "Pt", "As", "Pt", "As", "Pt", "As", "Pt", "As", "In", "In", "In", "In", "As", "As", "As", "As", "Ga", "Ga", "Ga", "Ga", "As", "As", "As", "As", "In", "In", "In", "In", "As", "As", "As", "As", "Ga", "Ga", "Ga", "Ga", "As", "As", "As", "As", "In", "In", "In", "In", "As", "As", "As", "As", "Ga", "Ga", "Ga", "Ga", "As", "As", "As", "As", "In", "In", "In", "In", "As", "As", "As", "As", "Ga", "Ga", "Ga", "Ga", "As", "As", "As", "As", "In", "In", "In", "In", "Ga", "Pt", "Pt", "Pt", "Pt", "Pt", "Pt", "Pt", "Pt", "Pt", "Pt", "V", "V", "V", "V", "V", "V", "V", "V", "V", "V", "Pt", "Pt", "Pt", "Pt", "Pt", "Pt", "Pt", "Pt", "Pt", "Pt", "V", "V", "V", "V", "V", "V", "V", "V", "V", "V", "Pt", "Pt", "Pt", "Pt", "Pt", "Pt", "Pt", "Pt", "Pt", "Pt"], "cartesian_positions_angstrom": [[5.188, 2.459, -14.732], [4.355, 4.909, -14.713], [2.618, 1.623, -14.71], [1.82, 4.12, -14.731], [6.812, 5.808, -14.683], [3.515, 7.484, -14.681], [0.17, 0.769, -14.69], [5.983, 8.181, -14.652], [1.027, 6.644, -14.673], [7.623, 3.297, -14.655], [3.492, 3.239, -12.82], [2.754, 5.778, -12.819], [0.191, 5.046, -12.813], [0.957, 2.487, -12.8], [4.323, 0.902, -12.769], [6.771, 1.542, -12.802], [5.133, 6.449, -12.729], [6.004, 4.11, -12.656], [7.831, 7.546, -12.606], [1.913, 0.006, -12.576], [1.81, 4.159, -11.044], [6.236, 2.457, -10.329], [6.337, 5.625, -10.28], [2.202, 6.797, -10.21], [1.957, 1.523, -10.192], [4.141, 2.047, -8.725], [0.049, 6.287, -8.679], [4.268, 6.259, -8.671], [8.227, 2.074, -8.602], [-0.07, 0.006, -7.251], [8.354, 4.19, -7.294], [4.219, 0.018, -7.293], [4.12, 4.145, -7.341], [6.218, 8.309, -5.866], [6.228, 4.157, -5.955], [2.083, -0.0, -5.95], [2.094, 4.158, -5.914], [6.231, 6.231, -4.323], [6.231, 2.077, -4.323], [2.077, 6.231, -4.323], [2.077, 2.077, -4.323], [0.0, 6.231, -2.726], [8.308, 2.077, -2.726], [4.154, 6.231, -2.726], [4.154, 2.077, -2.726], [0.0, 0.0, -1.363], [8.308, 4.154, -1.363], [4.154, 0.0, -1.363], [4.154, 4.154, -1.363], [6.231, 8.308, 0.0], [6.231, 4.154, 0.0], [2.077, 0.0, 0.0], [2.077, 4.154, 0.0], [6.231, 6.231, 1.597], [6.231, 2.077, 1.597], [2.077, 6.231, 1.597], [2.077, 2.077, 1.597], [0.0, 6.231, 3.195], [8.308, 2.077, 3.195], [4.154, 6.231, 3.195], [4.154, 2.077, 3.195], [0.0, 0.0, 4.557], [8.308, 4.154, 4.557], [4.154, 0.0, 4.557], [4.154, 4.154, 4.557], [6.232, 8.309, 5.92], [6.231, 4.147, 5.927], [2.079, -0.006, 5.929], [2.076, 4.15, 5.926], [6.252, 6.232, 7.516], [2.098, 2.074, 7.525], [6.212, 2.068, 7.53], [2.057, 6.222, 7.532], [8.313, 2.057, 9.097], [4.164, 6.239, 9.097], [8.301, 6.207, 9.155], [4.152, 2.1, 9.161], [8.3, 0.012, 10.495], [8.281, 4.094, 10.493], [4.215, 4.214, 10.519], [4.204, -0.016, 10.473], [2.092, 4.121, 11.811], [2.077, 8.226, 11.894], [6.215, 8.318, 11.883], [6.273, 4.087, 11.933], [2.824, 2.19, 13.447], [6.619, 6.227, 13.463], [5.966, 2.011, 13.65], [1.97, 6.008, 13.642], [0.709, 0.338, 14.076], [8.284, 6.773, 15.624], [4.166, 2.657, 15.818], [7.433, 1.025, 15.868], [1.652, 1.837, 15.908], [2.492, 7.633, 15.888], [0.828, 4.309, 15.9], [4.963, 0.144, 15.908], [3.317, 5.152, 15.912], [6.652, 3.515, 15.938], [5.788, 5.972, 15.983], [1.646, 5.996, 17.722], [6.67, 7.644, 17.722], [0.804, 0.129, 17.74], [3.304, 1.018, 17.745], [5.792, 1.82, 17.748], [2.499, 3.477, 17.75], [7.513, 5.186, 17.747], [8.3, 2.64, 17.76], [4.964, 4.275, 17.769], [4.133, 6.803, 17.774], [3.315, 5.147, 19.719], [0.823, 4.315, 19.712], [6.64, 3.483, 19.709], [4.144, 2.652, 19.731], [2.483, 7.64, 19.716], [8.303, 6.809, 19.722], [5.812, 5.976, 19.718], [1.649, 1.82, 19.721], [7.469, 0.988, 19.716], [4.978, 0.159, 19.702], [1.652, 5.979, 21.68], [7.477, 5.146, 21.679], [4.986, 4.319, 21.676], [2.48, 3.483, 21.678], [0.82, 0.164, 21.694], [6.634, 7.637, 21.687], [4.145, 6.809, 21.673], [8.298, 2.65, 21.681], [5.811, 1.818, 21.676], [3.317, 0.984, 21.679], [3.322, 5.145, 23.645], [0.828, 4.319, 23.653], [6.64, 3.482, 23.643], [4.144, 2.651, 23.627], [2.484, 7.642, 23.648], [8.296, 6.804, 23.66], [5.81, 5.968, 23.666], [1.652, 1.833, 23.669], [7.47, 0.993, 23.665], [4.982, 0.16, 23.658]]}}], "notes_on_the_results": {"notes": ["at electron barriers under 0.17 eV the Fermi level is inside r²SCAN's own conduction band, whose electrons may hold the barrier up", "the search could add or remove atoms at the chemical potentials given, as if from a reservoir, and the interface energy includes what that gained; had the two crystals been their only source, with pure elements left over or the alloy's proportions shifted, the same cells would give 1.45 J/m², or less if those elements reacted in turn", "along (001) this ordered alloy is a stack of pure planes, and the search tried only three of each face's four endings, so which parent compound's layer meets the contact, and a surplus of up to a plane, may come from that limit or from only a slight preference", "the calculated gap is 0.2 to 0.4 eV narrower than the measured one"]}, "run_times": ["structure search with the learned potential PET-MAD, 5 runs (128 to 163 atoms): 486 to 1,110 s each on 16 vCPUs (AMD EPYC).", "r²SCAN relaxation in our DFT code, 2 runs (134 to 140 atoms): 159 to 373 s each on 16 vCPUs (AMD EPYC).", "r²SCAN single point in our DFT code (134 atoms): 2,160 s on 16 vCPUs (AMD EPYC).", "r²SCAN single point in our DFT code (140 atoms): 139 s on 60 vCPUs (AMD EPYC)."]}